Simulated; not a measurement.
{"formula": "La2Ru3Ge", "space_group": "R-3m", "property": "relaxed structure and formation energy", "method": {"name": "r²SCAN", "program": "dft", "known_error": "On alloys and other crystals with few anions or none in our tests, it missed measured formation enthalpies by 0.05 eV per atom and volumes by 1.5% on average. Its competing phases and elements may have used any of our builds. Put on one zero, their energies agreed within 0.13 meV per atom in nine of ten, but about one magnetic run in fifty ended in another state."}, "notes": ["A learned potential took the relaxation's first steps, and DFT finished it. No distortion of lower symmetry was looked for, except any that an order of spins or orbitals brings, so the crystal may be unstable against one.", "The hull is built from a list of measured and predicted phases of these elements, in the same method. Most of those were relaxed by a learned potential and then loosely by DFT, which in a few left the potential's cell as it was.", "In our tests the cohesive energies of 22 transition metals missed by 0.4 eV per atom on average, and a compound carries its elements' errors in proportion.", "The states at the Fermi level are averaged over about 0.1 eV.", "The formation energy is relative to double hcp La, hcp Ru and diamond Ge.", "Our list of phases has no other structure of this formula, so none was compared."], "values": {"formation_energy_eV_per_atom": -0.381, "energy_above_hull_meV_per_atom": 73, "cohesive_energy_eV_per_atom": 5.49, "band_gap_eV": 0.0, "states_at_fermi_level_per_eV_per_atom": 0.79, "unenhanced_sommerfeld_coefficient_mJ_per_K2_per_mol_of_atoms": 1.85, "density_g_per_cm3": 9.59, "volume_Å3_per_atom": 18.85, "magnetic_order": "none", "dimensions_of_bonding": 3, "is_polar": false, "nearest_neighbours_Å": {"Ru–Ge": 2.6, "La–Ru": 2.93}, "neighbours": {"La": "9 Ru (3 at 2.93 and 6 at 3.27 Å), 4 La (1 at 3.19 and 3 at 3.39 Å) and 3 Ge at 3.32 Å", "Ru": "2 Ge at 2.60 Å, 4 Ru at 2.85 Å and 6 La (2 at 2.93 and 4 at 3.27 Å)", "Ge": "6 Ru at 2.60 Å and 6 La at 3.32 Å [icosahedron]"}, "lowest_mixture_of_other_formulas": [{"formula": "La3Ru2Ge2", "space_group": "Pbcm", "share_of_atoms": 0.583, "formation_energy_eV_per_atom": -0.709, "structure_is_by_analogy": true}, {"formula": "Ru", "share_of_atoms": 0.25}, {"formula": "LaRu", "space_group": "P6_3/mmc", "share_of_atoms": 0.167, "formation_energy_eV_per_atom": -0.244, "structure_is_from": "OQMD"}], "energy_above_that_mixture_meV_per_atom": 73}, "structure": {"cell": {"a": 5.7, "c": 12.062}, "sites": [["La", "6c", 0, 0, 0.3676], ["Ru", "9d", 0.5, 0, 0.5], ["Ge", "3a", 0, 0, 0]], "relaxed_in": "r²SCAN", "before_relaxation": {"source": "a calculated one from the Alexandria database", "space_group": "R-3m", "cell": {"a": 5.709, "c": 12.222}, "sites": [["La", "6c", 0, 0, 0.369], ["Ru", "9d", 0.5, 0, 0.5], ["Ge", "3a", 0, 0, 0]]}}, "notes_on_the_results": {"notes": ["No lower state came from starting with parallel or opposed spins. The first, coarse run had moments, which died in the relaxation."]}, "run_times": {"relaxation_and_ground_state": ["The learned potential PET-MAD, first guess at the structure, which DFT may not use (6 atoms): 17 s on 4 vCPUs (AMD EPYC).", "r²SCAN single point, 10 runs: from 7 s (6 atoms, 7×7×7 k-mesh, light settings) to 29 s (6 atoms, 7×7×7 k-mesh, spin-polarised, light settings) on 4 vCPUs (AMD EPYC), summing to 2.2 min.", "r²SCAN single point, 3 runs (12 atoms, spin-polarised, light settings): from 14 s to 16 s (both of those: 200 k-points) on 16 vCPUs (AMD EPYC), summing to 45 s.", "r²SCAN relaxation, 2 runs (6 atoms, 7×7×7 k-mesh, spin-polarised): 17 s (5 steps) and 17 s (6 steps) on 16 vCPUs (AMD EPYC).", "r²SCAN single point with band energies (6 atoms, 500 k-points, bands at 247 k-points): 17 s on 4 vCPUs (AMD EPYC).", "Together these used 32 vCPU-minutes."]}}